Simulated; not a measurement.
{"material": "amorphous SiO₂/largely crystalline HfO₂ with an oxide layer of 50% Ca and 50% Ce, at 10.9×10¹⁴ cations/cm²", "family": "thinner and thicker dipole layers between amorphous silica and largely crystalline hafnia", "design": {"dopant": "Ca", "codopant": "Ce", "share": 50, "cations": 12}, "added_cations_1e14_per_cm2": {"Ca": 5.44, "Ce": 5.44}, "method": "Learned potentials made this structure. NEP89 quenched the two films, and PET-MAD relaxed them, and then, with every mass set to 25 u, melted the middle of the stack at 5000 K, held it at 3200 K for 4.5 ps, cooled it to 1400 K in 9 ps and then to 100 K, and relaxed it. r²SCAN at 500 eV (PAW, Γ point, dipole correction) then relaxed it for up to 12 steps, towards 0.12 eV/Å. Atoms tagged 0 stayed where the potentials put them, and those tagged 2 moved as one body. The undoped stacks' and crystalline oxides' values were calculated beforehand in the DFT code, with the same PAW files. A threshold shift is the vacuum step of a blank, which is the same stack with a layer of HfO₂, less this stack's. The blank's layer has as many cations as this one. What HSE06 adds to the blank is taken from a blank with eight. No cell was tested for whether bonds still join the silica to the hafnia.", "check_against_measurements": "At this dose the method failed its check. With La, Al and Y, mean shifts from the blank were 0.37 V off, where predicting no shift gives 0.29, though the three came out in the measured order. From the stack with no layer, which wasn't the check's zero, they were 0.20 V off. The measured values were interpolated or scaled from other doses, and the other elements and quantities are unchecked at this one. No measured shift was compared for Ca. No measured shift was compared for Ce.", "limits": "There is no silicon channel, gate metal or fixed charge, and the layer was put at the interface by hand. The potentials have no explicit long-range electrostatics. PET-MAD's energies favour large dipoles more than r²SCAN's do, so it probably exaggerates differences between layers. The slab's free faces can set its gap. The melt's height is fixed by an assumed volume for each oxide, which the added thickness mostly repeats.", "note": "This is one small glass. Its step scatters from glass to glass by 0.6 to 1.2 V, depending on the layer, so only the mean of many is a prediction. A state's shares are as the DFT code divides it among the atoms, and another division would give other shares.", "zero_of_the_shifts": "The blank only adds HfO₂ to HfO₂, which should shift nothing, yet its vacuum step lies 0.41 ± 0.05 V from that of the stack with no layer, for an unknown cause. So the zero of these shifts is unsure by about that much, and those from the blank were mostly more negative than the measured ones.", "threshold_shift_of_all_cells_V": {"mean": -0.842, "standard_error": 0.06, "cells": 122, "mean_from_the_stack_with_no_layer": -0.416}, "r2SCAN": {"vacuum_step_hafnia_less_silica_eV": -0.175, "slab_gap_eV": 1.435, "highest_filled_state_shares": {"Si": 0.0, "O": 0.78, "Hf": 0.01, "Ce": 0.19, "Ca": 0.01}, "lowest_empty_state_shares": {"Si": 0.0, "O": 0.03, "Hf": 0.0, "Ce": 0.97, "Ca": 0.0}, "threshold_shift_V": -1.489, "largest_force_left_eV_per_angstrom": 0.073, "dopants": {"Ca": {"effective_coordination_number": 5.24, "oxygen_bond_angstrom": 2.406, "share_of_its_oxygens_on_Si": 0.61, "share_of_its_oxygens_on_Hf": 0.29}, "Ce": {"effective_coordination_number": 4.9, "oxygen_bond_angstrom": 2.212, "share_of_its_oxygens_on_Si": 0.5, "share_of_its_oxygens_on_Hf": 0.23}}, "Si_O_Si_bridges": 39, "oxygens_on_one_Si": 18, "O_O_bonds": 0}, "structure_from_the_learned_potentials": {"cell_angstrom": [10.5, 10.5, 30.0], "elements": "Si O O Si O O O O O O O O O O Si O O O O Si O Si O Si O O O Si O O Si O Si Si O O O O O Si O O Si Si Si Si Si O O O O O O Si Si O O O Si Si Si Si O O O O O O Si Si O O O O O Hf O O Hf Hf O O O Hf Hf O Hf O Hf O O Hf O O O O O O O O O O Hf Hf O Hf O Hf Hf Hf O O Hf O O O O O O O O Hf O O O O O O Hf O O Hf O Hf Hf O Hf O Hf Hf Hf O O O Ce O O O Ca Ce O O Ce O Ce Ca Ce O Ca O Ce O O O Ca O O O O Ca O O Ca O", "tags": "011000001100101101111111010100100110011011101011111001101100001100000110122221121212221222111222221221211121111121112211121121211222111122212122111111111111111111111111111111", "positions_angstrom": [[5.218, 5.362, 7.826], [8.401, 7.398, 12.265], [9.48, 3.254, 8.973], [4.324, 3.213, 5.937], [1.137, 1.319, 5.752], [6.629, 0.207, 5.955], [0.399, 10.289, 7.907], [4.559, 6.758, 7.267], [2.54, 7.101, 12.478], [4.488, 1.254, 16.039], [2.836, 3.386, 5.295], [2.194, 7.564, 6.483], [7.917, 8.902, 14.224], [7.838, 1.337, 8.072], [1.758, 2.043, 8.996], [0.941, 8.445, 9.788], [4.456, 1.588, 6.066], [8.998, 9.384, 9.458], [1.32, 1.948, 14.383], [8.514, 4.606, 14.281], [5.328, 5.372, 9.434], [3.952, 10.233, 9.071], [2.866, 0.915, 8.876], [8.79, 5.945, 11.533], [0.028, 6.51, 5.334], [7.063, 5.203, 14.605], [10.154, 7.907, 7.488], [9.045, 8.656, 13.123], [5.563, 3.87, 5.061], [4.366, 4.037, 7.359], [5.499, 10.176, 11.699], [4.326, 9.26, 6.114], [7.028, 4.199, 5.762], [9.911, 4.849, 8.899], [9.246, 9.924, 12.085], [3.38, 8.829, 8.479], [7.637, 2.713, 5.971], [4.298, 9.987, 10.603], [9.012, 4.71, 12.669], [1.472, 2.885, 6.031], [5.352, 8.203, 15.47], [6.875, 9.745, 10.922], [2.352, 3.07, 13.823], [0.607, 7.782, 6.164], [5.376, 7.327, 16.84], [0.201, 0.11, 6.285], [8.407, 10.205, 10.721], [7.048, 5.61, 11.434], [1.437, 4.126, 12.98], [0.036, 6.35, 11.687], [3.113, 3.757, 15.073], [1.792, 2.91, 7.623], [9.182, 0.542, 5.974], [6.204, 4.543, 10.574], [8.185, 2.348, 9.307], [9.522, 5.233, 7.384], [7.002, 3.349, 9.776], [1.048, 2.24, 10.337], [10.381, 8.952, 8.72], [7.81, 1.194, 6.47], [5.103, 0.162, 6.507], [3.623, 8.076, 7.053], [0.95, 5.182, 9.254], [8.561, 1.338, 10.548], [5.194, 0.178, 8.115], [0.514, 9.245, 5.45], [6.644, 5.122, 7.058], [0.252, 3.848, 5.558], [9.777, 5.136, 5.797], [5.014, 2.586, 12.639], [7.22, 4.571, 21.272], [8.309, 4.967, 5.075], [8.461, 0.418, 16.066], [5.447, 8.446, 23.115], [5.448, 5.727, 22.93], [1.95, 6.982, 24.512], [1.949, 5.728, 22.93], [3.699, 1.803, 21.032], [8.93, 5.969, 20.819], [5.445, 1.726, 24.504], [7.217, 9.815, 21.238], [3.695, 0.433, 24.868], [3.657, 9.809, 21.237], [7.196, 9.564, 23.4], [0.197, 4.319, 23.418], [1.944, 3.201, 23.122], [3.532, 8.645, 19.471], [7.193, 2.874, 24.938], [8.944, 1.726, 24.506], [8.946, 3.205, 23.125], [8.878, 4.732, 19.247], [3.743, 3.278, 19.565], [8.976, 2.167, 19.115], [7.196, 8.128, 24.934], [1.94, 0.478, 22.917], [8.951, 5.733, 22.936], [8.943, 0.479, 22.917], [1.949, 8.448, 23.114], [0.181, 4.614, 21.202], [0.194, 2.873, 24.939], [5.445, 0.476, 22.916], [2.097, 9.961, 15.68], [3.696, 4.316, 23.41], [1.93, 0.748, 20.77], [2.0, 4.696, 19.298], [5.442, 5.824, 20.89], [3.698, 8.13, 24.933], [1.93, 6.011, 20.802], [7.17, 3.299, 19.457], [0.261, 3.38, 19.455], [10.374, 8.206, 17.393], [8.859, 3.042, 14.52], [5.447, 6.98, 24.513], [3.696, 3.453, 17.526], [3.686, 4.572, 21.286], [5.449, 2.074, 19.261], [7.193, 0.432, 24.873], [3.7, 5.685, 24.885], [6.983, 7.117, 20.75], [1.934, 9.901, 19.212], [0.205, 1.882, 20.952], [3.698, 9.565, 23.396], [8.96, 7.356, 19.3], [1.992, 2.136, 19.166], [7.198, 5.685, 24.89], [3.848, 7.087, 20.741], [8.948, 8.451, 23.122], [0.186, 7.126, 21.047], [8.975, 0.761, 20.76], [5.447, 3.2, 23.119], [0.205, 5.686, 24.894], [1.943, 1.726, 24.505], [3.423, 2.358, 12.807], [5.46, 0.665, 20.77], [7.294, 8.648, 19.461], [0.2, 9.837, 21.204], [0.198, 9.567, 23.398], [0.192, 0.432, 24.874], [8.95, 6.983, 24.519], [0.175, 8.541, 19.5], [7.196, 4.319, 23.416], [1.862, 7.358, 19.213], [3.694, 2.874, 24.934], [0.202, 8.129, 24.932], [5.349, 3.608, 16.023], [9.565, 5.557, 15.141], [5.75, 2.79, 14.045], [8.916, 9.887, 19.254], [6.43, 7.181, 13.607], [2.518, 1.524, 16.533], [5.202, 9.324, 13.018], [8.934, 5.643, 9.917], [10.486, 9.611, 15.922], [0.426, 0.924, 17.01], [9.175, 2.281, 16.664], [6.376, 10.317, 15.125], [0.89, 6.157, 13.89], [2.074, 6.842, 15.341], [8.805, 6.208, 17.308], [5.674, 1.259, 11.973], [1.839, 6.676, 10.601], [5.441, 9.627, 19.319], [0.129, 3.649, 17.429], [6.782, 7.566, 17.676], [3.31, 8.596, 14.363], [4.103, 7.726, 17.776], [10.464, 8.374, 13.85], [7.232, 1.833, 20.956], [5.466, 4.642, 19.313], [10.292, 2.54, 12.512], [5.028, 5.777, 16.475], [7.19, 3.35, 17.338], [2.741, 5.683, 17.217], [5.17, 3.83, 11.589]]}, "structure_after_r2SCAN": {"cell_angstrom": [10.5, 10.5, 30.0], "elements": "Si O O Si O O O O O O O O O O Si O O O O Si O Si O Si O O O Si O O Si O Si Si O O O O O Si O O Si Si Si Si Si O O O O O O Si Si O O O Si Si Si Si O O O O O O Si Si O O O O O Hf O O Hf Hf O O O Hf Hf O Hf O Hf O O Hf O O O O O O O O O O Hf Hf O Hf O Hf Hf Hf O O Hf O O O O O O O O Hf O O O O O O Hf O O Hf O Hf Hf O Hf O Hf Hf Hf O O O Ce O O O Ca Ce O O Ce O Ce Ca Ce O Ca O Ce O O O Ca O O O O Ca O O Ca O", "tags": "011000001100101101111111010100100110011011101011111001101100001100000110122221121212221222111222221221211121111121112211121121211222111122212122111111111111111111111111111111", "positions_angstrom": [[5.218, 5.362, 7.826], [8.514, 7.366, 12.106], [9.518, 3.216, 8.94], [4.324, 3.213, 5.937], [1.137, 1.319, 5.752], [6.629, 0.207, 5.955], [0.399, 10.289, 7.907], [4.559, 6.758, 7.267], [2.659, 6.987, 12.352], [4.588, 1.059, 15.882], [2.836, 3.386, 5.295], [2.194, 7.564, 6.483], [8.004, 8.716, 14.149], [7.838, 1.337, 8.072], [1.78, 2.045, 8.998], [0.948, 8.449, 9.775], [4.456, 1.588, 6.066], [8.994, 9.368, 9.433], [1.365, 1.755, 14.16], [8.597, 4.475, 14.139], [5.343, 5.376, 9.426], [3.962, 10.224, 9.074], [2.892, 0.923, 8.893], [8.883, 5.894, 11.447], [0.028, 6.51, 5.334], [7.169, 5.1, 14.476], [10.154, 7.907, 7.488], [9.134, 8.571, 13.035], [5.563, 3.87, 5.061], [4.366, 4.037, 7.359], [5.539, 10.157, 11.636], [4.326, 9.26, 6.114], [7.028, 4.199, 5.762], [9.959, 4.804, 8.864], [9.277, 9.908, 12.065], [3.38, 8.829, 8.479], [7.637, 2.713, 5.971], [4.313, 9.897, 10.586], [9.102, 4.639, 12.538], [1.472, 2.885, 6.031], [5.404, 7.964, 15.294], [6.907, 9.67, 10.886], [2.399, 2.902, 13.658], [0.607, 7.782, 6.164], [5.418, 7.069, 16.653], [0.201, 0.11, 6.285], [8.422, 10.178, 10.706], [7.114, 5.58, 11.385], [1.492, 3.993, 12.857], [0.132, 6.27, 11.572], [3.153, 3.525, 14.941], [1.792, 2.91, 7.623], [9.182, 0.542, 5.974], [6.241, 4.531, 10.54], [8.214, 2.334, 9.298], [9.522, 5.233, 7.384], [7.031, 3.349, 9.727], [1.059, 2.234, 10.332], [10.381, 8.952, 8.72], [7.81, 1.194, 6.47], [5.103, 0.162, 6.507], [3.623, 8.076, 7.053], [1.002, 5.14, 9.17], [8.579, 1.312, 10.533], [5.194, 0.178, 8.115], [0.514, 9.245, 5.45], [6.644, 5.122, 7.058], [0.252, 3.848, 5.558], [9.777, 5.136, 5.797], [5.074, 2.509, 12.503], [7.241, 4.247, 21.082], [8.309, 4.967, 5.075], [8.527, 0.222, 15.884], [5.475, 8.114, 22.92], [5.476, 5.395, 22.736], [1.979, 6.649, 24.317], [1.978, 5.396, 22.736], [3.731, 1.481, 20.846], [8.951, 5.658, 20.638], [5.473, 1.394, 24.309], [7.259, 9.496, 21.041], [3.724, 0.101, 24.674], [3.68, 9.485, 21.044], [7.224, 9.232, 23.206], [0.226, 3.986, 23.223], [1.973, 2.869, 22.927], [3.558, 8.34, 19.287], [7.222, 2.541, 24.743], [8.972, 1.394, 24.312], [8.975, 2.872, 22.93], [8.89, 4.434, 19.072], [3.776, 2.963, 19.395], [9.013, 1.876, 18.933], [7.224, 7.796, 24.74], [1.969, 0.145, 22.722], [8.979, 5.4, 22.742], [8.972, 0.147, 22.723], [1.977, 8.116, 22.919], [0.21, 4.291, 21.008], [0.223, 2.54, 24.745], [5.474, 0.143, 22.722], [2.13, 9.789, 15.543], [3.725, 3.984, 23.216], [1.96, 0.425, 20.58], [2.048, 4.382, 19.132], [5.469, 5.505, 20.703], [3.727, 7.797, 24.738], [1.97, 5.695, 20.623], [7.205, 2.997, 19.298], [0.308, 3.075, 19.283], [10.414, 7.887, 17.225], [8.904, 2.898, 14.329], [5.476, 6.648, 24.318], [3.693, 3.177, 17.361], [3.723, 4.247, 21.1], [5.482, 1.761, 19.063], [7.222, 0.099, 24.678], [3.728, 5.352, 24.691], [7.0, 6.794, 20.551], [1.954, 9.582, 19.018], [0.238, 1.56, 20.764], [3.726, 9.232, 23.202], [8.986, 7.058, 19.141], [2.028, 1.822, 18.982], [7.226, 5.352, 24.696], [3.886, 6.762, 20.53], [8.976, 8.118, 22.928], [0.225, 6.8, 20.863], [9.009, 0.443, 20.562], [5.476, 2.868, 22.924], [0.233, 5.353, 24.699], [1.972, 1.394, 24.31], [3.488, 2.23, 12.636], [5.491, 0.35, 20.576], [7.327, 8.343, 19.282], [0.221, 9.516, 21.012], [0.227, 9.234, 23.204], [0.22, 0.099, 24.679], [8.978, 6.651, 24.324], [0.213, 8.213, 19.329], [7.225, 3.986, 23.221], [1.901, 7.032, 19.021], [3.723, 2.542, 24.74], [0.23, 7.797, 24.738], [5.381, 3.359, 15.923], [9.684, 5.363, 15.016], [5.83, 2.638, 13.896], [8.948, 9.585, 19.037], [6.525, 7.042, 13.465], [2.553, 1.321, 16.329], [5.269, 9.377, 12.998], [8.976, 5.619, 9.84], [10.49, 9.399, 15.846], [0.448, 0.735, 16.842], [9.209, 2.1, 16.491], [6.416, 10.124, 15.059], [0.966, 6.004, 13.77], [2.192, 6.649, 15.188], [8.877, 5.913, 17.158], [5.73, 1.257, 11.708], [1.912, 6.66, 10.502], [5.47, 9.325, 19.136], [0.173, 3.471, 17.272], [6.823, 7.299, 17.481], [3.361, 8.464, 14.249], [4.139, 7.479, 17.573], [10.563, 8.26, 13.715], [7.262, 1.513, 20.766], [5.492, 4.333, 19.115], [10.315, 2.384, 12.431], [5.056, 5.523, 16.302], [7.237, 3.11, 17.17], [2.764, 5.444, 17.079], [5.192, 3.826, 11.536]]}, "run_times": ["melt and quench of 2 cells with the learned potential PET-MAD, 64 runs (174 atoms): 2,897 to 6,172 s each on 4 vCPUs (AMD EPYC, Intel Xeon).", "r²SCAN relaxation, 128 runs (174 atoms): 492 to 6,508 s each on 16 vCPUs (AMD EPYC, Intel Xeon).", "HSE06 single point, 3 runs (174 atoms): 1,021 to 1,399 s each on 16 vCPUs (Intel Xeon)."]}